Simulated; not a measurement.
{"series": "The (11-28)[1-100] symmetric tilt boundary in hcp crystals", "what_changes": "the crystal", "about": "These values are gathered from the members' own records, and the series may have further members that aren't given here. A pair of members is compared in the methods that have both. The methods disagree on it if two put it in opposite orders, each by more than any stated margin, and it's otherwise too close to tell if one is within that margin. Signs are counted likewise. A percentage is null where the mean size is within the margin. Agreement between methods doesn't show that they're right.", "quantities": [{"quantity": "the boundary's energy, in J/m²", "methods_and_checks": [{"for": ["Co"], "about": "DFT at 0 K in the DFT code, on the lowest form that a search with potentials found, but for any that was set aside. The parted faces keep the boundary's repeat, with no larger reconstruction, and may keep part of the boundary. This sort missed its lab check, of clean boundaries in metals. The median of three of our higher-energy boundaries stood for a polycrystal. The energies were measured hot, and ours are at 0 K. Works of separation are unchecked."}, {"for": ["Ru", "Zr"], "about": "DFT at 0 K in the DFT code, on the lowest form that a search with potentials found, but for any that was set aside. r²SCAN relaxed it, and PBEsol and RPBE are single points, scaled to their own bulk volumes. The parted faces keep the boundary's repeat, with no larger reconstruction, and may keep part of the boundary. This sort missed its lab check, of clean boundaries in metals. The median of three of our higher-energy boundaries stood for a polycrystal. The energies were measured hot, and ours are at 0 K. Works of separation are unchecked."}], "members": [{"member": "Co"}, {"member": "Ru", "r²SCAN": 2.112, "PBEsol": 2.265, "RPBE": 1.935}, {"member": "Zr", "note": "In our r²SCAN single points the ω phase lies about 15 meV an atom below hcp, so an ω-like core would be favoured. With all its atoms free, the cleaved cell's thin grains or its second boundary changed, and r²SCAN's work of separation was 2.83 J/m². So the half of it around that boundary was held, which can leave the work a few per cent high. The grains are distorted even in their middles (an atom's neighbours lie up to 0.30 Å from their places), so the two boundaries interact. 71% of the cell's atoms fit neither grain, so this is a wide layer, perhaps of another phase, whose energy needn't be a sharp boundary's and may depend on the cell.", "r²SCAN": 0.631, "PBEsol": 0.614, "RPBE": 0.628}]}, {"quantity": "the work of separation, in J/m²", "methods_and_checks": [{"for": ["Co"], "about": "DFT at 0 K in the DFT code, on the lowest form that a search with potentials found, but for any that was set aside. The parted faces keep the boundary's repeat, with no larger reconstruction, and may keep part of the boundary. This sort missed its lab check, of clean boundaries in metals. The median of three of our higher-energy boundaries stood for a polycrystal. The energies were measured hot, and ours are at 0 K. Works of separation are unchecked."}, {"for": ["Ru", "Zr"], "about": "DFT at 0 K in the DFT code, on the lowest form that a search with potentials found, but for any that was set aside. r²SCAN relaxed it, and PBEsol and RPBE are single points, scaled to their own bulk volumes. The parted faces keep the boundary's repeat, with no larger reconstruction, and may keep part of the boundary. This sort missed its lab check, of clean boundaries in metals. The median of three of our higher-energy boundaries stood for a polycrystal. The energies were measured hot, and ours are at 0 K. Works of separation are unchecked."}], "members": [{"member": "Co"}, {"member": "Ru", "r²SCAN": 4.52, "PBEsol": 4.87, "RPBE": 3.74}, {"member": "Zr", "note": "In our r²SCAN single points the ω phase lies about 15 meV an atom below hcp, so an ω-like core would be favoured. With all its atoms free, the cleaved cell's thin grains or its second boundary changed, and r²SCAN's work of separation was 2.83 J/m². So the half of it around that boundary was held, which can leave the work a few per cent high. The grains are distorted even in their middles (an atom's neighbours lie up to 0.30 Å from their places), so the two boundaries interact. 71% of the cell's atoms fit neither grain, so this is a wide layer, perhaps of another phase, whose energy needn't be a sharp boundary's and may depend on the cell.", "r²SCAN": 3.17, "PBEsol": 3.28, "RPBE": 2.67}]}, {"quantity": "the excess volume, in Å³/Å²", "methods_and_checks": [{"for": ["Co"], "about": "DFT at 0 K in the DFT code, on the lowest form that a search with potentials found, but for any that was set aside. The parted faces keep the boundary's repeat, with no larger reconstruction, and may keep part of the boundary. This sort missed its lab check, of clean boundaries in metals. The median of three of our higher-energy boundaries stood for a polycrystal. The energies were measured hot, and ours are at 0 K. Works of separation are unchecked."}, {"for": ["Ru", "Zr"], "about": "DFT at 0 K in the DFT code, on the lowest form that a search with potentials found, but for any that was set aside. r²SCAN relaxed it, and PBEsol and RPBE are single points, scaled to their own bulk volumes. The parted faces keep the boundary's repeat, with no larger reconstruction, and may keep part of the boundary. This sort missed its lab check, of clean boundaries in metals. The median of three of our higher-energy boundaries stood for a polycrystal. The energies were measured hot, and ours are at 0 K. Works of separation are unchecked."}], "members": [{"member": "Co"}, {"member": "Ru", "r²SCAN": 0.28}, {"member": "Zr", "note": "In our r²SCAN single points the ω phase lies about 15 meV an atom below hcp, so an ω-like core would be favoured. With all its atoms free, the cleaved cell's thin grains or its second boundary changed, and r²SCAN's work of separation was 2.83 J/m². So the half of it around that boundary was held, which can leave the work a few per cent high. The grains are distorted even in their middles (an atom's neighbours lie up to 0.30 Å from their places), so the two boundaries interact. 71% of the cell's atoms fit neither grain, so this is a wide layer, perhaps of another phase, whose energy needn't be a sharp boundary's and may depend on the cell.", "r²SCAN": -0.02}]}]}